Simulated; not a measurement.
{"series": "On ScF₃(100) at its fivefold site, one Sc atom takes 1 of an anionic ligand in exchange for the surface's halide", "what_changes": "the ligand", "about": "These values are gathered from the members' own records, and the series may have further members that aren't given here. A pair of members is compared in the methods that have both. The methods disagree on it if two put it in opposite orders, each by more than any stated margin, and it's otherwise too close to tell if one is within that margin. Signs are counted likewise. A percentage is null where the mean size is within the margin. Agreement between methods doesn't show that they're right.", "quantities": [{"quantity": "the energy to take up the last ligand from its acid, in eV", "methods_and_checks": ["A model of a step in thermal atomic layer etching. Materials and reagents are varied systematically, so this pair needn't be a known or workable etch. Each value is the energy of its equation's right side less the left, so a large positive one is a very unfavourable step. What isn't in square brackets is a gas. Each gas is the one written molecule, though some would condense or form dimers, as those of Al and Ga do strongly. Plane-wave PAW DFT, with no zero-point terms. Learned potentials proposed the structures, r²SCAN+rVV10 converged them, and any other method is a single point on those. RPBE has no dispersion term, so can put a state that dispersion binds, as it does a large adsorbed molecule, far too high. This sort missed our check against the temperatures at which chlorosilanes and TiCl₄ begin to etch fluoride powders, which tests only an order. Over 17 cases, the energy of an atom's whole removal from one flat face in r²SCAN+rVV10 put 28 of 38 like pairs (74%) in the measured order, where the mark was 75% and chance gives 50%. Those cases rest on seven slabs, and no other ligand or sort of surface was tested. With two or more ligands on the atom, one search alone can miss a far lower form. "], "members": [{"member": "Br", "note": "[surface] + HBr → [Sc with 1 Br] + HF. Its own record lists a doubt.", "r²SCAN+rVV10": -0.04, "HSE06-D3(BJ)": -0.08, "rev-vdW-DF2": 0.08, "RPBE": 0.28, "ωB97M-V": -0.09}, {"member": "CF₃COO", "note": "[surface] + CF₃COOH → [Sc with 1 CF₃COO] + HF. Its own record lists a doubt.", "r²SCAN+rVV10": -0.75, "HSE06-D3(BJ)": -0.74, "rev-vdW-DF2": -0.61, "RPBE": -0.18, "ωB97M-V": -0.82}, {"member": "CH₃", "note": "[surface] + CH₄ → [Sc with 1 CH₃] + HF. By a learned potential, the surface with 1 CH₃ on its Sc atom and 1 F fewer is metastable by about 0.2 eV. Its own record lists a doubt.", "r²SCAN+rVV10": 2.8, "HSE06-D3(BJ)": 2.96, "rev-vdW-DF2": 2.93, "RPBE": 3.5, "ωB97M-V": 2.74}, {"member": "CH₃COO", "note": "[surface] + CH₃COOH → [Sc with 1 CH₃COO] + HF. Its own record lists a doubt.", "r²SCAN+rVV10": -0.83, "HSE06-D3(BJ)": -0.83, "rev-vdW-DF2": -0.7, "RPBE": -0.24, "ωB97M-V": -0.9}, {"member": "Cl", "note": "[surface] + HCl → [Sc with 1 Cl] + HF. Its own record lists a doubt.", "r²SCAN+rVV10": 0.04, "HSE06-D3(BJ)": 0.04, "rev-vdW-DF2": 0.13, "RPBE": 0.32, "ωB97M-V": -0.02}, {"member": "C₂H₅", "note": "[surface] + C₂H₆ → [Sc with 1 C₂H₅] + HF. Its own record lists a doubt.", "r²SCAN+rVV10": 2.65, "HSE06-D3(BJ)": 2.84, "rev-vdW-DF2": 2.78, "RPBE": 3.55, "ωB97M-V": 2.67}, {"member": "HCOO", "note": "[surface] + HCOOH → [Sc with 1 HCOO] + HF. Its own record lists a doubt.", "r²SCAN+rVV10": -0.75, "HSE06-D3(BJ)": -0.73, "rev-vdW-DF2": -0.62, "RPBE": -0.22, "ωB97M-V": -0.82}, {"member": "I", "note": "[surface] + HI → [Sc with 1 I] + HF. Its own record lists a doubt.", "r²SCAN+rVV10": 0.0, "HSE06-D3(BJ)": -0.1, "rev-vdW-DF2": 0.13, "RPBE": 0.36, "ωB97M-V": -0.05}, {"member": "Me₂amd", "note": "[surface] + H(Me₂amd) → [Sc with 1 Me₂amd] + HF. Me₂amd is N,N'-dimethylacetamidinate. Its own record lists a doubt.", "r²SCAN+rVV10": -0.22, "HSE06-D3(BJ)": -0.24, "rev-vdW-DF2": -0.08, "RPBE": 0.69, "ωB97M-V": -0.25}, {"member": "NH₂", "note": "[surface] + NH₃ → [Sc with 1 NH₂] + HF. Its own record lists a doubt.", "r²SCAN+rVV10": 1.02, "HSE06-D3(BJ)": 1.02, "rev-vdW-DF2": 1.02, "RPBE": 1.21, "ωB97M-V": 0.91}, {"member": "NMe₂", "note": "[surface] + HNMe₂ → [Sc with 1 NMe₂] + HF. NMe₂ is dimethylamide. By a learned potential, the surface with 1 NMe₂ on its Sc atom and 1 F fewer is metastable by about 0.3 eV. Its own record lists a doubt.", "r²SCAN+rVV10": 1.1, "HSE06-D3(BJ)": 1.15, "rev-vdW-DF2": 1.16, "RPBE": 1.74, "ωB97M-V": 1.05}, {"member": "OCH₃", "note": "[surface] + CH₃OH → [Sc with 1 OCH₃] + HF. Its own record lists a doubt.", "r²SCAN+rVV10": 0.32, "HSE06-D3(BJ)": 0.41, "rev-vdW-DF2": 0.34, "RPBE": 0.67, "ωB97M-V": 0.27}, {"member": "OH", "note": "[surface] + H₂O → [Sc with 1 OH] + HF. Its own record lists a doubt.", "r²SCAN+rVV10": 0.45, "HSE06-D3(BJ)": 0.53, "rev-vdW-DF2": 0.47, "RPBE": 0.65, "ωB97M-V": 0.36}, {"member": "OiPr", "note": "[surface] + iPrOH → [Sc with 1 OiPr] + HF. OiPr is isopropoxide. Its own record lists a doubt.", "r²SCAN+rVV10": 0.11, "HSE06-D3(BJ)": 0.18, "rev-vdW-DF2": 0.18, "RPBE": 0.77, "ωB97M-V": 0.04}, {"member": "SCH₃", "note": "[surface] + CH₃SH → [Sc with 1 SCH₃] + HF. Its own record lists a doubt.", "r²SCAN+rVV10": 0.55, "HSE06-D3(BJ)": 0.49, "rev-vdW-DF2": 0.61, "RPBE": 0.96, "ωB97M-V": 0.54}, {"member": "acac", "note": "[surface] + Hacac → [Sc with 1 acac] + HF. acac is acetylacetonate. Its own record lists a doubt.", "r²SCAN+rVV10": -0.88, "HSE06-D3(BJ)": -0.93, "rev-vdW-DF2": -0.73, "RPBE": -0.15, "ωB97M-V": -0.99}, {"member": "acnac", "note": "[surface] + Hacnac → [Sc with 1 acnac] + HF. acnac is 4-iminopent-2-en-2-olate. Its own record lists a doubt.", "r²SCAN+rVV10": -0.48, "HSE06-D3(BJ)": -0.44, "rev-vdW-DF2": -0.3, "RPBE": 0.46, "ωB97M-V": -0.59}, {"member": "dmae", "note": "[surface] + Hdmae → [Sc with 1 dmae] + HF. dmae is 2-dimethylaminoethoxide. Its own record lists a doubt.", "r²SCAN+rVV10": -0.81, "HSE06-D3(BJ)": -0.74, "rev-vdW-DF2": -0.62, "RPBE": 0.44, "ωB97M-V": -0.87}, {"member": "tfac", "note": "[surface] + Htfac → [Sc with 1 tfac] + HF. tfac is trifluoroacetylacetonate. Its own record lists a doubt.", "r²SCAN+rVV10": -1.1, "HSE06-D3(BJ)": -0.99, "rev-vdW-DF2": -0.81, "RPBE": 0.16, "ωB97M-V": -1.2}], "agreement": {"margin": 0.03, "all methods but RPBE": {"on_each_member's_sign": {"agree": 16, "disagree": 2, "too_close_to_tell": 1}, "on_each_pair's_order": {"agree": 163, "disagree": 1, "too_close_to_tell": 7}}, "all methods": {"on_each_member's_sign": {"agree": 12, "disagree": 6, "too_close_to_tell": 1}, "on_each_pair's_order": {"agree": 140, "disagree": 23, "too_close_to_tell": 8}}, "HSE06-D3(BJ) against r²SCAN+rVV10": {"on_each_member's_sign": {"agree": 18, "disagree": 0, "too_close_to_tell": 1}, "on_each_pair's_order": {"agree": 165, "disagree": 1, "too_close_to_tell": 5}, "mean_difference": 0.0326, "mean_absolute_difference_as_percent_of_the_mean_size": 7.8, "mean_absolute_difference_in_changes_between_members_as_percent_of_their_mean_size": 7.2}, "rev-vdW-DF2 against r²SCAN+rVV10": {"on_each_member's_sign": {"agree": 17, "disagree": 1, "too_close_to_tell": 1}, "on_each_pair's_order": {"agree": 165, "disagree": 0, "too_close_to_tell": 6}, "mean_difference": 0.115, "mean_absolute_difference_as_percent_of_the_mean_size": 14.6, "mean_absolute_difference_in_changes_between_members_as_percent_of_their_mean_size": 6.3}, "ωB97M-V against r²SCAN+rVV10": {"on_each_member's_sign": {"agree": 17, "disagree": 0, "too_close_to_tell": 2}, "on_each_pair's_order": {"agree": 168, "disagree": 0, "too_close_to_tell": 3}, "mean_difference": -0.0632, "mean_absolute_difference_as_percent_of_the_mean_size": 8.3, "mean_absolute_difference_in_changes_between_members_as_percent_of_their_mean_size": 3.1}, "RPBE against r²SCAN+rVV10": {"on_each_member's_sign": {"agree": 13, "disagree": 5, "too_close_to_tell": 1}, "on_each_pair's_order": {"agree": 142, "disagree": 22, "too_close_to_tell": 7}, "mean_difference": 0.621, "mean_absolute_difference_as_percent_of_the_mean_size": 79.1, "mean_absolute_difference_in_changes_between_members_as_percent_of_their_mean_size": 30.9}}}, {"quantity": "the energy for the atom to leave with its ligands, in eV", "methods_and_checks": ["A model of a step in thermal atomic layer etching. Materials and reagents are varied systematically, so this pair needn't be a known or workable etch. Each value is the energy of its equation's right side less the left, so a large positive one is a very unfavourable step. What isn't in square brackets is a gas. Each gas is the one written molecule, though some would condense or form dimers, as those of Al and Ga do strongly. Plane-wave PAW DFT, with no zero-point terms. Learned potentials proposed the structures, r²SCAN+rVV10 converged them, and any other method is a single point on those. RPBE has no dispersion term, so can put a state that dispersion binds, as it does a large adsorbed molecule, far too high. This sort missed our check against the temperatures at which chlorosilanes and TiCl₄ begin to etch fluoride powders, which tests only an order. Over 17 cases, the energy of an atom's whole removal from one flat face in r²SCAN+rVV10 put 28 of 38 like pairs (74%) in the measured order, where the mark was 75% and chance gives 50%. Those cases rest on seven slabs, and no other ligand or sort of surface was tested. With two or more ligands on the atom, one search alone can miss a far lower form. "], "members": [{"member": "Br", "note": "[Sc with 1 Br] → [vacancy] + ScF₂Br. In r²SCAN+rVV10 the vacancy can heal by 0.5 eV. Its own record lists a doubt.", "r²SCAN+rVV10": 5.14, "HSE06-D3(BJ)": 5.61, "rev-vdW-DF2": 4.84, "RPBE": 4.4, "ωB97M-V": 5.25}, {"member": "CF₃COO", "note": "[Sc with 1 CF₃COO] → [vacancy] + ScF₂(CF₃COO). In r²SCAN+rVV10 the vacancy can heal by 0.5 eV. Its own record lists a doubt.", "r²SCAN+rVV10": 5.43, "HSE06-D3(BJ)": 5.92, "rev-vdW-DF2": 5.09, "RPBE": 4.55, "ωB97M-V": 5.57}, {"member": "CH₃", "note": "[Sc with 1 CH₃] → [vacancy] + ScF₂(CH₃). By a learned potential, the surface with 1 CH₃ on its Sc atom and 1 F fewer is metastable by about 0.2 eV. In r²SCAN+rVV10 the vacancy can heal by 0.5 eV. Its own record lists a doubt.", "r²SCAN+rVV10": 4.9, "HSE06-D3(BJ)": 5.09, "rev-vdW-DF2": 4.47, "RPBE": 3.65, "ωB97M-V": 4.91}, {"member": "CH₃COO", "note": "[Sc with 1 CH₃COO] → [vacancy] + ScF₂(CH₃COO). In r²SCAN+rVV10 the vacancy can heal by 0.5 eV. Its own record lists a doubt.", "r²SCAN+rVV10": 5.4, "HSE06-D3(BJ)": 5.88, "rev-vdW-DF2": 5.07, "RPBE": 4.53, "ωB97M-V": 5.53}, {"member": "Cl", "note": "[Sc with 1 Cl] → [vacancy] + ScF₂Cl. In r²SCAN+rVV10 the vacancy can heal by 0.5 eV. Its own record lists a doubt.", "r²SCAN+rVV10": 5.1, "HSE06-D3(BJ)": 5.54, "rev-vdW-DF2": 4.81, "RPBE": 4.39, "ωB97M-V": 5.21}, {"member": "C₂H₅", "note": "[Sc with 1 C₂H₅] → [vacancy] + ScF₂(C₂H₅). In r²SCAN+rVV10 the vacancy can heal by 0.5 eV. Its own record lists a doubt.", "r²SCAN+rVV10": 4.96, "HSE06-D3(BJ)": 5.18, "rev-vdW-DF2": 4.53, "RPBE": 3.6, "ωB97M-V": 4.98}, {"member": "HCOO", "note": "[Sc with 1 HCOO] → [vacancy] + ScF₂(HCOO). In r²SCAN+rVV10 the vacancy can heal by 0.5 eV. Its own record lists a doubt.", "r²SCAN+rVV10": 5.41, "HSE06-D3(BJ)": 5.89, "rev-vdW-DF2": 5.08, "RPBE": 4.59, "ωB97M-V": 5.54}, {"member": "I", "note": "[Sc with 1 I] → [vacancy] + ScF₂I. In r²SCAN+rVV10 the vacancy can heal by 0.5 eV. Its own record lists a doubt.", "r²SCAN+rVV10": 5.2, "HSE06-D3(BJ)": 5.71, "rev-vdW-DF2": 4.9, "RPBE": 4.42, "ωB97M-V": 5.31}, {"member": "Me₂amd", "note": "[Sc with 1 Me₂amd] → [vacancy] + ScF₂(Me₂amd). In r²SCAN+rVV10 the vacancy can heal by 0.5 eV. Its own record lists a doubt.", "r²SCAN+rVV10": 5.16, "HSE06-D3(BJ)": 5.6, "rev-vdW-DF2": 4.79, "RPBE": 3.97, "ωB97M-V": 5.23}, {"member": "NH₂", "note": "[Sc with 1 NH₂] → [vacancy] + ScF₂(NH₂). In r²SCAN+rVV10 the vacancy can heal by 0.5 eV. Its own record lists a doubt.", "r²SCAN+rVV10": 5.31, "HSE06-D3(BJ)": 5.73, "rev-vdW-DF2": 5.0, "RPBE": 4.61, "ωB97M-V": 5.42}, {"member": "NMe₂", "note": "[Sc with 1 NMe₂] → [vacancy] + ScF₂(NMe₂). By a learned potential, the surface with 1 NMe₂ on its Sc atom and 1 F fewer is metastable by about 0.3 eV. In r²SCAN+rVV10 the vacancy can heal by 0.5 eV. Its own record lists a doubt.", "r²SCAN+rVV10": 5.15, "HSE06-D3(BJ)": 5.54, "rev-vdW-DF2": 4.78, "RPBE": 4.05, "ωB97M-V": 5.29}, {"member": "OCH₃", "note": "[Sc with 1 OCH₃] → [vacancy] + ScF₂(OCH₃). In r²SCAN+rVV10 the vacancy can heal by 0.5 eV. Its own record lists a doubt.", "r²SCAN+rVV10": 5.22, "HSE06-D3(BJ)": 5.58, "rev-vdW-DF2": 4.91, "RPBE": 4.42, "ωB97M-V": 5.3}, {"member": "OH", "note": "[Sc with 1 OH] → [vacancy] + ScF₂(OH). In r²SCAN+rVV10 the vacancy can heal by 0.5 eV. Its own record lists a doubt.", "r²SCAN+rVV10": 5.19, "HSE06-D3(BJ)": 5.56, "rev-vdW-DF2": 4.89, "RPBE": 4.54, "ωB97M-V": 5.28}, {"member": "OiPr", "note": "[Sc with 1 OiPr] → [vacancy] + ScF₂(OiPr). In r²SCAN+rVV10 the vacancy can heal by 0.5 eV. Its own record lists a doubt.", "r²SCAN+rVV10": 5.42, "HSE06-D3(BJ)": 5.79, "rev-vdW-DF2": 5.06, "RPBE": 4.32, "ωB97M-V": 5.52}, {"member": "SCH₃", "note": "[Sc with 1 SCH₃] → [vacancy] + ScF₂(SCH₃). In r²SCAN+rVV10 the vacancy can heal by 0.5 eV. Its own record lists a doubt.", "r²SCAN+rVV10": 5.41, "HSE06-D3(BJ)": 5.89, "rev-vdW-DF2": 5.09, "RPBE": 4.53, "ωB97M-V": 5.51}, {"member": "acac", "note": "[Sc with 1 acac] → [vacancy] + ScF₂(acac). In r²SCAN+rVV10 the vacancy can heal by 0.5 eV. Its own record lists a doubt.", "r²SCAN+rVV10": 5.01, "HSE06-D3(BJ)": 5.52, "rev-vdW-DF2": 4.69, "RPBE": 4.06, "ωB97M-V": 5.12}, {"member": "acnac", "note": "[Sc with 1 acnac] → [vacancy] + ScF₂(acnac). In r²SCAN+rVV10 the vacancy can heal by 0.5 eV. Its own record lists a doubt.", "r²SCAN+rVV10": 4.92, "HSE06-D3(BJ)": 5.32, "rev-vdW-DF2": 4.56, "RPBE": 3.75, "ωB97M-V": 5.03}, {"member": "dmae", "note": "[Sc with 1 dmae] → [vacancy] + ScF₂(dmae). In r²SCAN+rVV10 the vacancy can heal by 0.5 eV. Its own record lists a doubt.", "r²SCAN+rVV10": 5.35, "HSE06-D3(BJ)": 5.8, "rev-vdW-DF2": 4.96, "RPBE": 3.99, "ωB97M-V": 5.47}, {"member": "tfac", "note": "[Sc with 1 tfac] → [vacancy] + ScF₂(tfac). In r²SCAN+rVV10 the vacancy can heal by 0.5 eV. Its own record lists a doubt.", "r²SCAN+rVV10": 5.32, "HSE06-D3(BJ)": 5.67, "rev-vdW-DF2": 4.86, "RPBE": 3.84, "ωB97M-V": 5.41}], "agreement": {"margin": 0.03, "all methods but RPBE": {"on_each_member's_sign": {"agree": 19, "disagree": 0}, "on_each_pair's_order": {"agree": 131, "disagree": 8, "too_close_to_tell": 32}}, "all methods": {"on_each_member's_sign": {"agree": 19, "disagree": 0}, "on_each_pair's_order": {"agree": 101, "disagree": 35, "too_close_to_tell": 35}}, "HSE06-D3(BJ) against r²SCAN+rVV10": {"on_each_member's_sign": {"agree": 19, "disagree": 0}, "on_each_pair's_order": {"agree": 139, "disagree": 3, "too_close_to_tell": 29}, "mean_difference": 0.412, "mean_absolute_difference_as_percent_of_the_mean_size": 7.9, "mean_absolute_difference_in_changes_between_members_as_percent_of_their_mean_size": 47.1}, "rev-vdW-DF2 against r²SCAN+rVV10": {"on_each_member's_sign": {"agree": 19, "disagree": 0}, "on_each_pair's_order": {"agree": 142, "disagree": 3, "too_close_to_tell": 26}, "mean_difference": -0.348, "mean_absolute_difference_as_percent_of_the_mean_size": 6.7, "mean_absolute_difference_in_changes_between_members_as_percent_of_their_mean_size": 27.3}, "ωB97M-V against r²SCAN+rVV10": {"on_each_member's_sign": {"agree": 19, "disagree": 0}, "on_each_pair's_order": {"agree": 145, "disagree": 1, "too_close_to_tell": 25}, "mean_difference": 0.0989, "mean_absolute_difference_as_percent_of_the_mean_size": 1.9, "mean_absolute_difference_in_changes_between_members_as_percent_of_their_mean_size": 17.9}, "RPBE against r²SCAN+rVV10": {"on_each_member's_sign": {"agree": 19, "disagree": 0}, "on_each_pair's_order": {"agree": 110, "disagree": 30, "too_close_to_tell": 31}, "mean_difference": -0.989, "mean_absolute_difference_as_percent_of_the_mean_size": 19.0, "mean_absolute_difference_in_changes_between_members_as_percent_of_their_mean_size": 144.3}}}, {"quantity": "the energy of the whole removal from this site, in eV", "methods_and_checks": ["A model of a step in thermal atomic layer etching. Materials and reagents are varied systematically, so this pair needn't be a known or workable etch. Each value is the energy of its equation's right side less the left, so a large positive one is a very unfavourable step. What isn't in square brackets is a gas. Each gas is the one written molecule, though some would condense or form dimers, as those of Al and Ga do strongly. Plane-wave PAW DFT, with no zero-point terms. Learned potentials proposed the structures, r²SCAN+rVV10 converged them, and any other method is a single point on those. RPBE has no dispersion term, so can put a state that dispersion binds, as it does a large adsorbed molecule, far too high. This sort missed our check against the temperatures at which chlorosilanes and TiCl₄ begin to etch fluoride powders, which tests only an order. Over 17 cases, the energy of an atom's whole removal from one flat face in r²SCAN+rVV10 put 28 of 38 like pairs (74%) in the measured order, where the mark was 75% and chance gives 50%. Those cases rest on seven slabs, and no other ligand or sort of surface was tested. With two or more ligands on the atom, one search alone can miss a far lower form. "], "members": [{"member": "Br", "note": "[surface] + HBr → [vacancy] + ScF₂Br + HF. In r²SCAN+rVV10 the vacancy can heal by 0.5 eV. Its own record lists a doubt.", "r²SCAN+rVV10": 5.1, "HSE06-D3(BJ)": 5.53, "rev-vdW-DF2": 4.91, "RPBE": 4.68, "ωB97M-V": 5.16}, {"member": "CF₃COO", "note": "[surface] + CF₃COOH → [vacancy] + ScF₂(CF₃COO) + HF. In r²SCAN+rVV10 the vacancy can heal by 0.5 eV. Its own record lists a doubt.", "r²SCAN+rVV10": 4.68, "HSE06-D3(BJ)": 5.17, "rev-vdW-DF2": 4.48, "RPBE": 4.38, "ωB97M-V": 4.75}, {"member": "CH₃", "note": "[surface] + CH₄ → [vacancy] + ScF₂(CH₃) + HF. In r²SCAN+rVV10 the vacancy can heal by 0.5 eV. Its own record lists a doubt.", "r²SCAN+rVV10": 7.7, "HSE06-D3(BJ)": 8.06, "rev-vdW-DF2": 7.4, "RPBE": 7.14, "ωB97M-V": 7.65}, {"member": "CH₃COO", "note": "[surface] + CH₃COOH → [vacancy] + ScF₂(CH₃COO) + HF. In r²SCAN+rVV10 the vacancy can heal by 0.5 eV. Its own record lists a doubt.", "r²SCAN+rVV10": 4.56, "HSE06-D3(BJ)": 5.05, "rev-vdW-DF2": 4.37, "RPBE": 4.28, "ωB97M-V": 4.62}, {"member": "Cl", "note": "[surface] + HCl → [vacancy] + ScF₂Cl + HF. In r²SCAN+rVV10 the vacancy can heal by 0.5 eV. Its own record lists a doubt.", "r²SCAN+rVV10": 5.14, "HSE06-D3(BJ)": 5.58, "rev-vdW-DF2": 4.94, "RPBE": 4.71, "ωB97M-V": 5.19}, {"member": "C₂H₅", "note": "[surface] + C₂H₆ → [vacancy] + ScF₂(C₂H₅) + HF. In r²SCAN+rVV10 the vacancy can heal by 0.5 eV. Its own record lists a doubt.", "r²SCAN+rVV10": 7.61, "HSE06-D3(BJ)": 8.02, "rev-vdW-DF2": 7.31, "RPBE": 7.15, "ωB97M-V": 7.65}, {"member": "HCOO", "note": "[surface] + HCOOH → [vacancy] + ScF₂(HCOO) + HF. In r²SCAN+rVV10 the vacancy can heal by 0.5 eV. Its own record lists a doubt.", "r²SCAN+rVV10": 4.66, "HSE06-D3(BJ)": 5.15, "rev-vdW-DF2": 4.47, "RPBE": 4.37, "ωB97M-V": 4.72}, {"member": "I", "note": "[surface] + HI → [vacancy] + ScF₂I + HF. In r²SCAN+rVV10 the vacancy can heal by 0.5 eV. Its own record lists a doubt.", "r²SCAN+rVV10": 5.2, "HSE06-D3(BJ)": 5.61, "rev-vdW-DF2": 5.03, "RPBE": 4.78, "ωB97M-V": 5.27}, {"member": "Me₂amd", "note": "[surface] + H(Me₂amd) → [vacancy] + ScF₂(Me₂amd) + HF. In r²SCAN+rVV10 the vacancy can heal by 0.5 eV. Its own record lists a doubt.", "r²SCAN+rVV10": 4.94, "HSE06-D3(BJ)": 5.36, "rev-vdW-DF2": 4.71, "RPBE": 4.66, "ωB97M-V": 4.98}, {"member": "NH₂", "note": "[surface] + NH₃ → [vacancy] + ScF₂(NH₂) + HF. In r²SCAN+rVV10 the vacancy can heal by 0.5 eV. Its own record lists a doubt.", "r²SCAN+rVV10": 6.33, "HSE06-D3(BJ)": 6.75, "rev-vdW-DF2": 6.02, "RPBE": 5.83, "ωB97M-V": 6.34}, {"member": "NMe₂", "note": "[surface] + HNMe₂ → [vacancy] + ScF₂(NMe₂) + HF. In r²SCAN+rVV10 the vacancy can heal by 0.5 eV. Its own record lists a doubt.", "r²SCAN+rVV10": 6.26, "HSE06-D3(BJ)": 6.69, "rev-vdW-DF2": 5.94, "RPBE": 5.8, "ωB97M-V": 6.33}, {"member": "OCH₃", "note": "[surface] + CH₃OH → [vacancy] + ScF₂(OCH₃) + HF. In r²SCAN+rVV10 the vacancy can heal by 0.5 eV. Its own record lists a doubt.", "r²SCAN+rVV10": 5.54, "HSE06-D3(BJ)": 5.99, "rev-vdW-DF2": 5.24, "RPBE": 5.09, "ωB97M-V": 5.57}, {"member": "OH", "note": "[surface] + H₂O → [vacancy] + ScF₂(OH) + HF. In r²SCAN+rVV10 the vacancy can heal by 0.5 eV. Its own record lists a doubt.", "r²SCAN+rVV10": 5.64, "HSE06-D3(BJ)": 6.09, "rev-vdW-DF2": 5.36, "RPBE": 5.19, "ωB97M-V": 5.65}, {"member": "OiPr", "note": "[surface] + iPrOH → [vacancy] + ScF₂(OiPr) + HF. In r²SCAN+rVV10 the vacancy can heal by 0.5 eV. Its own record lists a doubt.", "r²SCAN+rVV10": 5.53, "HSE06-D3(BJ)": 5.97, "rev-vdW-DF2": 5.24, "RPBE": 5.1, "ωB97M-V": 5.56}, {"member": "SCH₃", "note": "[surface] + CH₃SH → [vacancy] + ScF₂(SCH₃) + HF. In r²SCAN+rVV10 the vacancy can heal by 0.5 eV. Its own record lists a doubt.", "r²SCAN+rVV10": 5.96, "HSE06-D3(BJ)": 6.38, "rev-vdW-DF2": 5.7, "RPBE": 5.49, "ωB97M-V": 6.05}, {"member": "acac", "note": "[surface] + Hacac → [vacancy] + ScF₂(acac) + HF. In r²SCAN+rVV10 the vacancy can heal by 0.5 eV. Its own record lists a doubt.", "r²SCAN+rVV10": 4.13, "HSE06-D3(BJ)": 4.59, "rev-vdW-DF2": 3.97, "RPBE": 3.91, "ωB97M-V": 4.13}, {"member": "acnac", "note": "[surface] + Hacnac → [vacancy] + ScF₂(acnac) + HF. In r²SCAN+rVV10 the vacancy can heal by 0.5 eV. Its own record lists a doubt.", "r²SCAN+rVV10": 4.44, "HSE06-D3(BJ)": 4.88, "rev-vdW-DF2": 4.26, "RPBE": 4.21, "ωB97M-V": 4.44}, {"member": "dmae", "note": "[surface] + Hdmae → [vacancy] + ScF₂(dmae) + HF. In r²SCAN+rVV10 the vacancy can heal by 0.5 eV. Its own record lists a doubt.", "r²SCAN+rVV10": 4.54, "HSE06-D3(BJ)": 5.06, "rev-vdW-DF2": 4.34, "RPBE": 4.43, "ωB97M-V": 4.6}, {"member": "tfac", "note": "[surface] + Htfac → [vacancy] + ScF₂(tfac) + HF. In r²SCAN+rVV10 the vacancy can heal by 0.5 eV. Its own record lists a doubt.", "r²SCAN+rVV10": 4.22, "HSE06-D3(BJ)": 4.68, "rev-vdW-DF2": 4.05, "RPBE": 3.99, "ωB97M-V": 4.21}], "agreement": {"margin": 0.03, "all methods but RPBE": {"on_each_member's_sign": {"agree": 19, "disagree": 0}, "on_each_pair's_order": {"agree": 164, "disagree": 0, "too_close_to_tell": 7}}, "all methods": {"on_each_member's_sign": {"agree": 19, "disagree": 0}, "on_each_pair's_order": {"agree": 161, "disagree": 2, "too_close_to_tell": 8}}, "HSE06-D3(BJ) against r²SCAN+rVV10": {"on_each_member's_sign": {"agree": 19, "disagree": 0}, "on_each_pair's_order": {"agree": 167, "disagree": 0, "too_close_to_tell": 4}, "mean_difference": 0.444, "mean_absolute_difference_as_percent_of_the_mean_size": 8.3, "mean_absolute_difference_in_changes_between_members_as_percent_of_their_mean_size": 3.6}, "rev-vdW-DF2 against r²SCAN+rVV10": {"on_each_member's_sign": {"agree": 19, "disagree": 0}, "on_each_pair's_order": {"agree": 167, "disagree": 0, "too_close_to_tell": 4}, "mean_difference": -0.234, "mean_absolute_difference_as_percent_of_the_mean_size": 4.3, "mean_absolute_difference_in_changes_between_members_as_percent_of_their_mean_size": 5.7}, "ωB97M-V against r²SCAN+rVV10": {"on_each_member's_sign": {"agree": 19, "disagree": 0}, "on_each_pair's_order": {"agree": 165, "disagree": 0, "too_close_to_tell": 6}, "mean_difference": 0.0363, "mean_absolute_difference_as_percent_of_the_mean_size": 0.8, "mean_absolute_difference_in_changes_between_members_as_percent_of_their_mean_size": 3.5}, "RPBE against r²SCAN+rVV10": {"on_each_member's_sign": {"agree": 19, "disagree": 0}, "on_each_pair's_order": {"agree": 162, "disagree": 2, "too_close_to_tell": 7}, "mean_difference": -0.368, "mean_absolute_difference_as_percent_of_the_mean_size": 6.8, "mean_absolute_difference_in_changes_between_members_as_percent_of_their_mean_size": 12.0}}}, {"quantity": "the energy of the whole removal from the bulk crystal, in eV", "methods_and_checks": ["A model of a step in thermal atomic layer etching. Materials and reagents are varied systematically, so this pair needn't be a known or workable etch. Each value is the energy of its equation's right side less the left, so a large positive one is a very unfavourable step. What isn't in square brackets is a gas. Each gas is the one written molecule, though some would condense or form dimers, as those of Al and Ga do strongly. Plane-wave PAW DFT, with no zero-point terms. Learned potentials proposed the structures, r²SCAN+rVV10 converged them, and any other method is a single point on those. RPBE has no dispersion term, so can put a state that dispersion binds, as it does a large adsorbed molecule, far too high. This sort missed our check against the temperatures at which chlorosilanes and TiCl₄ begin to etch fluoride powders, which tests only an order. Over 17 cases, the energy of an atom's whole removal from one flat face in r²SCAN+rVV10 put 28 of 38 like pairs (74%) in the measured order, where the mark was 75% and chance gives 50%. Those cases rest on seven slabs, and no other ligand or sort of surface was tested. With two or more ligands on the atom, one search alone can miss a far lower form. "], "members": [{"member": "Br", "note": "[Sc's share of the crystal] + HBr → ScF₂Br + HF. Its own record lists a doubt.", "r²SCAN+rVV10": 3.82, "HSE06-D3(BJ)": 3.7, "rev-vdW-DF2": 3.4, "RPBE": 2.59, "ωB97M-V": 3.86}, {"member": "CF₃COO", "note": "[Sc's share of the crystal] + CF₃COOH → ScF₂(CF₃COO) + HF. Its own record lists a doubt.", "r²SCAN+rVV10": 3.4, "HSE06-D3(BJ)": 3.34, "rev-vdW-DF2": 2.97, "RPBE": 2.29, "ωB97M-V": 3.44}, {"member": "CH₃", "note": "[Sc's share of the crystal] + CH₄ → ScF₂(CH₃) + HF. Its own record lists a doubt.", "r²SCAN+rVV10": 6.42, "HSE06-D3(BJ)": 6.23, "rev-vdW-DF2": 5.89, "RPBE": 5.05, "ωB97M-V": 6.35}, {"member": "CH₃COO", "note": "[Sc's share of the crystal] + CH₃COOH → ScF₂(CH₃COO) + HF. Its own record lists a doubt.", "r²SCAN+rVV10": 3.29, "HSE06-D3(BJ)": 3.22, "rev-vdW-DF2": 2.86, "RPBE": 2.19, "ωB97M-V": 3.32}, {"member": "Cl", "note": "[Sc's share of the crystal] + HCl → ScF₂Cl + HF. Its own record lists a doubt.", "r²SCAN+rVV10": 3.86, "HSE06-D3(BJ)": 3.75, "rev-vdW-DF2": 3.43, "RPBE": 2.62, "ωB97M-V": 3.89}, {"member": "C₂H₅", "note": "[Sc's share of the crystal] + C₂H₆ → ScF₂(C₂H₅) + HF. Its own record lists a doubt.", "r²SCAN+rVV10": 6.33, "HSE06-D3(BJ)": 6.19, "rev-vdW-DF2": 5.79, "RPBE": 5.06, "ωB97M-V": 6.35}, {"member": "HCOO", "note": "[Sc's share of the crystal] + HCOOH → ScF₂(HCOO) + HF. Its own record lists a doubt.", "r²SCAN+rVV10": 3.38, "HSE06-D3(BJ)": 3.32, "rev-vdW-DF2": 2.95, "RPBE": 2.28, "ωB97M-V": 3.41}, {"member": "I", "note": "[Sc's share of the crystal] + HI → ScF₂I + HF. Its own record lists a doubt.", "r²SCAN+rVV10": 3.92, "HSE06-D3(BJ)": 3.78, "rev-vdW-DF2": 3.52, "RPBE": 2.68, "ωB97M-V": 3.96}, {"member": "Me₂amd", "note": "[Sc's share of the crystal] + H(Me₂amd) → ScF₂(Me₂amd) + HF. Its own record lists a doubt.", "r²SCAN+rVV10": 3.66, "HSE06-D3(BJ)": 3.53, "rev-vdW-DF2": 3.2, "RPBE": 2.57, "ωB97M-V": 3.68}, {"member": "NH₂", "note": "[Sc's share of the crystal] + NH₃ → ScF₂(NH₂) + HF. Its own record lists a doubt.", "r²SCAN+rVV10": 5.05, "HSE06-D3(BJ)": 4.92, "rev-vdW-DF2": 4.51, "RPBE": 3.74, "ωB97M-V": 5.03}, {"member": "NMe₂", "note": "[Sc's share of the crystal] + HNMe₂ → ScF₂(NMe₂) + HF. Its own record lists a doubt.", "r²SCAN+rVV10": 4.98, "HSE06-D3(BJ)": 4.86, "rev-vdW-DF2": 4.43, "RPBE": 3.71, "ωB97M-V": 5.03}, {"member": "OCH₃", "note": "[Sc's share of the crystal] + CH₃OH → ScF₂(OCH₃) + HF. Its own record lists a doubt.", "r²SCAN+rVV10": 4.26, "HSE06-D3(BJ)": 4.16, "rev-vdW-DF2": 3.73, "RPBE": 3.0, "ωB97M-V": 4.27}, {"member": "OH", "note": "[Sc's share of the crystal] + H₂O → ScF₂(OH) + HF. Its own record lists a doubt.", "r²SCAN+rVV10": 4.36, "HSE06-D3(BJ)": 4.26, "rev-vdW-DF2": 3.85, "RPBE": 3.1, "ωB97M-V": 4.34}, {"member": "OiPr", "note": "[Sc's share of the crystal] + iPrOH → ScF₂(OiPr) + HF. Its own record lists a doubt.", "r²SCAN+rVV10": 4.26, "HSE06-D3(BJ)": 4.14, "rev-vdW-DF2": 3.73, "RPBE": 3.01, "ωB97M-V": 4.26}, {"member": "SCH₃", "note": "[Sc's share of the crystal] + CH₃SH → ScF₂(SCH₃) + HF. Its own record lists a doubt.", "r²SCAN+rVV10": 4.68, "HSE06-D3(BJ)": 4.55, "rev-vdW-DF2": 4.19, "RPBE": 3.4, "ωB97M-V": 4.75}, {"member": "acac", "note": "[Sc's share of the crystal] + Hacac → ScF₂(acac) + HF. Its own record lists a doubt.", "r²SCAN+rVV10": 2.86, "HSE06-D3(BJ)": 2.76, "rev-vdW-DF2": 2.45, "RPBE": 1.81, "ωB97M-V": 2.82}, {"member": "acnac", "note": "[Sc's share of the crystal] + Hacnac → ScF₂(acnac) + HF. Its own record lists a doubt.", "r²SCAN+rVV10": 3.16, "HSE06-D3(BJ)": 3.05, "rev-vdW-DF2": 2.74, "RPBE": 2.11, "ωB97M-V": 3.14}, {"member": "dmae", "note": "[Sc's share of the crystal] + Hdmae → ScF₂(dmae) + HF. Its own record lists a doubt.", "r²SCAN+rVV10": 3.26, "HSE06-D3(BJ)": 3.22, "rev-vdW-DF2": 2.83, "RPBE": 2.34, "ωB97M-V": 3.3}, {"member": "tfac", "note": "[Sc's share of the crystal] + Htfac → ScF₂(tfac) + HF. Its own record lists a doubt.", "r²SCAN+rVV10": 2.94, "HSE06-D3(BJ)": 2.85, "rev-vdW-DF2": 2.54, "RPBE": 1.9, "ωB97M-V": 2.91}], "agreement": {"margin": 0.03, "all methods but RPBE": {"on_each_member's_sign": {"agree": 19, "disagree": 0}, "on_each_pair's_order": {"agree": 164, "disagree": 0, "too_close_to_tell": 7}}, "all methods": {"on_each_member's_sign": {"agree": 19, "disagree": 0}, "on_each_pair's_order": {"agree": 161, "disagree": 2, "too_close_to_tell": 8}}, "HSE06-D3(BJ) against r²SCAN+rVV10": {"on_each_member's_sign": {"agree": 19, "disagree": 0}, "on_each_pair's_order": {"agree": 167, "disagree": 0, "too_close_to_tell": 4}, "mean_difference": -0.108, "mean_absolute_difference_as_percent_of_the_mean_size": 2.6, "mean_absolute_difference_in_changes_between_members_as_percent_of_their_mean_size": 3.4}, "rev-vdW-DF2 against r²SCAN+rVV10": {"on_each_member's_sign": {"agree": 19, "disagree": 0}, "on_each_pair's_order": {"agree": 167, "disagree": 0, "too_close_to_tell": 4}, "mean_difference": -0.467, "mean_absolute_difference_as_percent_of_the_mean_size": 11.4, "mean_absolute_difference_in_changes_between_members_as_percent_of_their_mean_size": 5.5}, "ωB97M-V against r²SCAN+rVV10": {"on_each_member's_sign": {"agree": 19, "disagree": 0}, "on_each_pair's_order": {"agree": 165, "disagree": 0, "too_close_to_tell": 6}, "mean_difference": 0.0116, "mean_absolute_difference_as_percent_of_the_mean_size": 0.8, "mean_absolute_difference_in_changes_between_members_as_percent_of_their_mean_size": 3.6}, "RPBE against r²SCAN+rVV10": {"on_each_member's_sign": {"agree": 19, "disagree": 0}, "on_each_pair's_order": {"agree": 162, "disagree": 2, "too_close_to_tell": 7}, "mean_difference": -1.18, "mean_absolute_difference_as_percent_of_the_mean_size": 28.8, "mean_absolute_difference_in_changes_between_members_as_percent_of_their_mean_size": 11.7}}}]}